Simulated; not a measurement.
{"formula": "Ba3(BO3)P", "space_group": "P6_3/mmc", "property": "point defect", "of": {"defect": "La on Ba's site", "site": ["Ba", "2b", 0, 0, 0.25]}, "method": {"name": "r²SCAN supercell at one k-point, searched from several starting structures in PBEsol, relaxed in VASP, given its energies by single points in our DFT code, corrected for its size, and set against HSE06's band edges", "program": "VASP 6.6.1 for the supercells' structures, with our DFT code for their energies, our DFT code for the band edges and the permittivity, and pydefect 0.10.1 for the correction", "known_error": "Twenty donors' levels were 0.15 eV from measured ones on average, but the seven deeper than 0.1 eV were 0.4 off and the worst 1.4; formation energies were 0.5 eV off for Schottky and Frenkel pairs, nearly all in halides, and a like calculation of neutral oxygen vacancies was 0.8 eV off. All those tests but the oxygen vacancies' had VASP's energies for the supercells, and not our DFT code's. The cells weren't relaxed again in our DFT code, which would usually change the energies only slightly."}, "notes": ["Charges from +1 to −1 were calculated, in a supercell of 48 atoms whose images lie 9.6 Å apart. There, at one mean-value k-point, away from Γ, VASP relaxed eleven defect structures with PBEsol, and then, with r²SCAN, the best at each charge that the defect held. A relaxation stops, often at its first step in the second functional, once it is predicted to gain under 4 meV more in the first or 8 meV in the second, and that gain is counted. One that runs out of steps may have up to 50 meV left. The size correction (after Kumagai and Oba) uses a static permittivity of 14.5 to 15.4 by axis. Of two sites it is on the one that is lowest at a charge of +1, by 0.60 eV in PBEsol. Its other charges were started only there, and on another site its levels may differ.", "Only the nearest neighbours are listed, so longer bonds may be left out.", "The remaining notes are on the crystal's structure and ground state.", "The gap in r²SCAN is typically 20 to 30% too narrow, by our tests."], "caution": "Some of these results are doubtful; see the notes after them.", "values": {"host_band_gap_eV": 2.27, "stable_charges": [1, 0], "further_charges_may_be_stable": true, "transition_levels": [{"charges": "+1/0", "above_valence_band_eV": 2.21, "below_conduction_band_eV": 0.06, "kind": "shallow donor"}], "formation_energy_with_fermi_level_at_valence_band_top_eV": {"+1": -1.0, "0": 1.21}, "formation_energy_with_fermi_level_in_mid_gap_eV": 0.13, "growth_for_these_energies": {"favours_the_defect": "most", "chemical_potentials_from_elements_at_0_K_eV": {"La": -1.92, "Ba": -1.1}, "in_equilibrium_with": ["solid Ba₃(BO₃)₂ from our own calculations", "solid La₂O₃ from the Materials Project", "solid LaP from the Materials Project", "solid BaLaB₁₂ from the Materials Project"]}}, "structure": {"cell": {"a": 5.515, "c": 13.615}, "sites": [["Ba", "2b", 0, 0, 0.25], ["Ba", "4f", "1/3", "2/3", 0.5989], ["B", "2c", "1/3", "2/3", 0.25], ["P", "2a", 0, 0, 0], ["O", "6h", 0.4785, 0.957, 0.25]], "relaxed_in": "r²SCAN", "starting_structure": "a measured one from the Crystallography Open Database"}, "ground_state": {"method": "r²SCAN", "program": "our DFT code", "energy_above_hull_meV_per_atom": 0, "magnetic_order": "none"}, "notes_on_the_results": {"notes": ["Aligned by the mean electrostatic potential, HSE06's valence-band top lies 0.34 eV below r²SCAN's, and its conduction-band bottom 0.21 eV above r²SCAN's, whose gap is 1.73 eV with the supercell's settings. Unless it is said below, a deep level stays put while those edges move, so its depth changes by that edge's shift.", "The formation energies and levels are from single points in our DFT code with r²SCAN, at the same k-point, on the structures that VASP relaxed: the perfect cell's and the defect's at a charge of +1. The elements' energies are our DFT code's too, as the chemical potentials are. The structures, the spins, the orbitals that decide which states count and the band masses are VASP's. So are r²SCAN's own gap and band edges above.", "The level (+1/0) is shallow: no deeper state of its electron was found by a search that began in PBEsol, and a hydrogen-like model with a calculated band mass of 0.92 free-electron masses binds it by roughly 0.057 eV.", "At a charge of +1, it has 6 O at 2.63 Å, 3 B at 3.08 Å and 2 P at 3.22 Å, where Ba had 6 O at 2.76 Å, 3 B at 3.18 Å and 2 P at 3.40 Å.", "Where La has a partly filled d or f shell, its levels are less sure, since r²SCAN misplaces such a shell. At a charge of −1 the extra electrons spread widely from each of the search's usual starting structures that settled in PBEsol, whose conduction band lies too low. So four distorted starting structures were relaxed again at a k-point where that band lies 0.16 eV higher. None gave a settled structure with those electrons localised in the gap. A DX centre isn't ruled out.", "O₂ is taken as no richer than at 1000 K and 1 bar, and all else is at 0 K. With the Fermi level less than 1.00 eV above the valence-band top its energy is below zero, so it would form until it had pushed the Fermi level back."]}, "run_times": {"this_property": ["Our DFT code, r²SCAN single point, 3 runs: from 7 s (16 atoms, 32 k-points) to 30 s (48 atoms, 1 k-point) on 4 vCPUs, summing to 58 s.", "Our DFT code, HSE06 single point with band energies (16 atoms, 32 k-points, bands at 1 k-point): 40 s on 16 vCPUs (AMD EPYC).", "Our DFT code, r²SCAN single point with band energies (16 atoms, 81 k-points, bands at 4 k-points): 11 s on 4 vCPUs (AMD EPYC).", "Our DFT code, r²SCAN DFPT Γ-point phonons, permittivity and Born charges with their ground state (16 atoms, 50 k-points, further k-points of its own for the field's response): 51 s on 16 vCPUs (AMD EPYC).", "pydefect, finite-size charge corrections, 11 runs: 2 to 4 s each on 4 vCPUs, summing to 29 s.", "Its runs, timed or not, include those on the perfect crystal, and any on an element, but not those behind its hull of competing phases."]}}